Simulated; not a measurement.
{"formula": "Na2PbGeCl6", "space_group": "R3", "property": "refractive index and optical absorption", "method": {"name": "r²SCAN with spin–orbit coupling, by independent particles, with the shift that would give HSE06's gap without the coupling, and without excitons, local fields or phonons", "program": "dft", "known_error": "In our tests it missed 15 measured gaps of compounds of Tl, Pb or Bi by 0.4 eV on average, mostly too low, and eight refractive indices were 4% too high."}, "notes": ["Each transition is smeared by 0.1 eV, which limits how well an onset is placed.", "If this is a halide perovskite, its gap with the coupling is far too narrow: in our tests by 0.5 eV with germanium, and in static cubic cells by 1.1 to 2.1 with tin and 1.5 with lead.", "The remaining notes are on the crystal's structure and ground state.", "Without spin–orbit coupling, the gap in r²SCAN+rVV10 of a halide of Tl or Pb is typically about 10% too narrow.", "With spin–orbit coupling a gap in r²SCAN+rVV10 is usually too narrow, so it needn't be nearer the real one than the gap without."], "structure": {"cell": {"a": 7.132, "c": 18.422}, "sites": [["Na", "3a", 0, 0, 0], ["Na", "3a", 0, 0, 0.4891], ["Pb", "3a", 0, 0, 0.1954], ["Ge", "3a", 0, 0, 0.683], ["Cl", "9b", 0.0067, 0.3009, 0.0989], ["Cl", "9b", 0.0278, 0.7366, 0.6016]], "relaxed_in": "r²SCAN+rVV10", "starting_structure": "a calculated one from the Alexandria database"}, "values": {"refractive_index_at_long_wavelengths": 1.91, "electronic_permittivity": 3.65, "refractive_index_at_589_nm": 1.98, "birefringence_at_long_wavelengths": 0.007, "birefringence_at_589_nm": 0.01, "abbe_number": 17, "onset_of_direct_absorption_at_1_per_μm_eV": 3.59, "onset_above_band_gap_eV": 0.04, "onset_of_direct_absorption_at_10_per_μm_eV": 4.0, "direct_absorption_at_589_nm_per_μm": 0, "efficiency_of_an_ideal_solar_cell_0.5_μm_thick_by_direct_absorption_percent": 0.8}, "ground_state": {"method": "r²SCAN+rVV10", "program": "dft", "energy_above_hull_meV_per_atom": 49, "magnetic_order": "none"}, "notes_on_the_results": {"notes": ["Every transition is moved up by 0.53 eV, which without the coupling would make the least direct gap 4.24 eV, as in HSE06. The coupling narrows r²SCAN's least direct gap by 0.66 eV, to 3.05 eV, which the shift makes 3.58 eV. It narrows r²SCAN's band gap by 0.63 eV, and the same change turns the 4.18 eV in HSE06 into 3.55 eV.", "The polarisations' onsets lie close together: their spread, from where one reaches 1 per μm to where all do, is 0.07 eV.", "Up to 11 eV, the mean ε₂, smoothed by 0.1 eV, has peaks of 1.8 at 4.2 eV, 5.2 at 5.7 eV and 4.5 at 6.8 eV.", "Without the coupling, by the same functional and shift, absorption would reach 1 per μm at 4.24 eV, which is 0.06 eV above its band gap of 4.18 eV; the spread between polarisations would be 0.12 eV; the index at 589 nm would be 1.95; the Abbe number would be 19.6; a film's efficiency would be 0.0%."]}, "run_times": {"this_property": ["r²SCAN single point, 2 runs (10 atoms): 5 s (50 k-points) and 9 s (162 k-points) on 4 vCPUs (AMD EPYC).", "r²SCAN single point with band energies, 3 runs (10 atoms, 50 k-points): from 7 s (bands at 15 k-points) to 10 s (bands at 41 k-points) on 4 vCPUs (AMD EPYC), summing to 25 s.", "HSE06 single point with band energies (10 atoms, 25 k-points, bands at 4 k-points): 31 s on 16 vCPUs (Intel Xeon).", "r²SCAN+SOC single point with band energies (10 atoms, 50 k-points, with a search for the band edges over many further k-points): 9 s on 16 vCPUs (AMD EPYC).", "r²SCAN+SOC single point with independent-particle optics (10 atoms, 98 k-points, 2,646-point k-mesh for the optics, 186 bands): 4.3 min on 16 vCPUs (AMD EPYC).", "r²SCAN single point with independent-particle optics (10 atoms, 98 k-points, 2,646-point k-mesh for the optics, 93 bands): 90 s on 16 vCPUs (Intel Xeon).", "r²SCAN single point with independent-particle optics (10 atoms, 4×4×4 k-mesh, 93 bands, k·p interpolation between the k-points): 22 s on 4 vCPUs (AMD EPYC).", "Together these used 1.8 vCPU-hours."]}}